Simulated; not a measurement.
{"formula": "Y2RhB6", "space_group": "Pbam", "property": "relaxed structure and formation energy", "method": {"name": "r²SCAN", "program": "dft", "known_error": "On alloys and other crystals with few anions or none in our tests, it missed measured formation enthalpies by 0.05 eV per atom and volumes by 1.5% on average. Its competing phases and elements may have used any of our builds. Put on one zero, their energies agreed within 0.13 meV per atom in nine of ten, but about one magnetic run in fifty ended in another state."}, "notes": ["A learned potential took the relaxation's first steps, and DFT finished it. No distortion of lower symmetry was looked for, except any that an order of spins or orbitals brings, so the crystal may be unstable against one.", "The hull is built from a list of measured and predicted phases of these elements, in the same method. Most of those were relaxed by a learned potential and then loosely by DFT, which in a few left the potential's cell as it was.", "In our tests the cohesive energies of 22 transition metals missed by 0.4 eV per atom on average, and a compound carries its elements' errors in proportion.", "The states at the Fermi level are averaged over about 0.1 eV.", "A label such as Y1 counts that element's sites, in the structure's order.", "The formation energy is relative to hcp Y (ferromagnetic in r²SCAN, unlike the real metal; the moments lower that metal by about 40 meV per Y atom), fcc Rh and α-rhombohedral B.", "Our list of phases has no other structure of this formula, so none was compared."], "structure": {"cell": {"a": 9.192, "b": 11.514, "c": 3.66}, "sites": [["Y", "4g", 0.0551, 0.1258, 0], ["Y", "4g", 0.176, 0.4132, 0], ["Rh", "4g", 0.1397, 0.6788, 0], ["B", "4h", 0.0162, 0.2873, 0.5], ["B", "4h", 0.053, 0.5669, 0.5], ["B", "4h", 0.115, 0.9686, 0.5], ["B", "4h", 0.1344, 0.8149, 0.5], ["B", "4h", 0.2062, 0.2344, 0.5], ["B", "4h", 0.2482, 0.5799, 0.5]], "relaxed_in": "r²SCAN", "before_relaxation": {"source": "a calculated one from the Open Quantum Materials Database", "space_group": "Pbam", "cell": {"a": 9.188, "b": 11.522, "c": 3.666}, "sites": [["Y", "4g", 0.0555, 0.1261, 0], ["Y", "4g", 0.1766, 0.4133, 0], ["Rh", "4g", 0.1393, 0.6788, 0], ["B", "4h", 0.0171, 0.2873, 0.5], ["B", "4h", 0.0529, 0.5665, 0.5], ["B", "4h", 0.1127, 0.9693, 0.5], ["B", "4h", 0.1336, 0.8155, 0.5], ["B", "4h", 0.2063, 0.2351, 0.5], ["B", "4h", 0.2484, 0.5798, 0.5]]}}, "values": {"formation_energy_eV_per_atom": -0.683, "energy_above_hull_meV_per_atom": 29, "cohesive_energy_eV_per_atom": 6.33, "band_gap_eV": 0.0, "states_at_fermi_level_per_eV_per_atom": 0.36, "unenhanced_sommerfeld_coefficient_mJ_per_K2_per_mol_of_atoms": 0.85, "density_g_per_cm3": 5.93, "volume_Å3_per_atom": 10.76, "magnetic_order": "none", "dimensions_of_bonding": 3, "is_polar": false, "nearest_neighbours_Å": {"B–B": 1.73, "Rh–B": 2.36, "Y–B": 2.62}, "neighbours": {"Y1": "12 B (4 at 2.62, 6 at 2.63 and 2 at 2.64 Å), 2 Rh at 2.87 and 2.88 Å and 6 Y (1 at 3.07 and 5 at 3.48 to 3.66 Å)", "Y2": "14 B at 2.73 to 2.80 Å, 3 Rh (1 at 3.08, 1 at 3.09 and 1 at 3.19 Å) and 5 Y at 3.48 to 3.66 Å", "Rh": "10 B at 2.36 to 2.41 Å and 5 Y at 2.87 to 3.19 Å", "B1, B2, B5 and B6": "3 B at 1.73 to 1.85 Å, 2 Rh at 2.36 to 2.40 Å and 4 Y at 2.62 to 2.80 Å", "B3": "2 B at 1.78 and 1.80 Å (130° apart) and 6 Y (2 at 2.63, 2 at 2.64 and 2 at 2.73 Å)", "B4": "3 B (1 at 1.73, 1 at 1.78 and 1 at 1.82 Å), 2 Rh at 2.41 Å and 4 Y (2 at 2.62 and 2 at 2.77 Å)"}, "shortest_distances_of_other_pairs_Å": {"Rh–Rh": 3.66}, "lowest_mixture_of_other_formulas": [{"formula": "YB4", "space_group": "P4/mbm", "share_of_atoms": 0.556, "formation_energy_eV_per_atom": -0.66, "structure_is_from": "the Materials Project"}, {"formula": "YRhB2", "space_group": "Pnma", "share_of_atoms": 0.444, "formation_energy_eV_per_atom": -0.776, "structure_is_from": "our own calculations"}], "energy_above_that_mixture_meV_per_atom": 29}, "notes_on_the_results": {"notes": ["The relaxed crystal is itself among the listed phases, one built by analogy with a form of Ho₂RhB₆.", "No lower state came from starting with parallel or opposed spins."]}, "run_times": {"relaxation_and_ground_state": ["The learned potential PET-MAD, first guess at the structure, which DFT may not use (36 atoms): 13 s on 4 vCPUs (AMD EPYC).", "r²SCAN single point (36 atoms, 24 k-points, spin-polarised): 68 s on 4 vCPUs (AMD EPYC).", "r²SCAN single point, 11 runs: from 5 s (36 atoms, 84 k-points, light settings) to 39 s (72 atoms, 54 k-points, spin-polarised, light settings) on 16 vCPUs, summing to 3.7 min.", "r²SCAN relaxation (36 atoms, 108 k-points, 6 steps): 27 s on 16 vCPUs (Intel Xeon).", "r²SCAN single point with band energies (36 atoms, 144 k-points, bands at 132 k-points): 43 s on 16 vCPUs (Intel Xeon).", "Together these used 83 vCPU-minutes."]}}